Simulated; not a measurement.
{"formula": "CsCuF6", "space_group": "R-3m", "property": "relaxed structure and formation energy", "method": {"name": "r²SCAN", "program": "dft", "known_error": "On oxides and halides in our tests, it missed measured formation enthalpies by 0.07 eV per atom and volumes by 1% on average. Its competing phases and elements may have used any of our builds. Put on one zero, their energies agreed within 0.13 meV per atom in nine of ten, but about one magnetic run in fifty ended in another state."}, "notes": ["A learned potential took the relaxation's first steps, and DFT finished it. No distortion of lower symmetry was looked for, except any that an order of spins or orbitals brings, so the crystal may be unstable against one.", "The hull is built from a list of measured and predicted phases of these elements, in the same method. Most of those were relaxed by a learned potential and then loosely by DFT, which in a few left the potential's cell as it was.", "In our tests the cohesive energies of 22 transition metals missed by 0.4 eV per atom on average, and a compound carries its elements' errors in proportion.", "The formation energy is relative to bcc Cs, fcc Cu and F₂ molecules.", "In our tests on oxides and fluorides of Cu or Ag that is beyond divalent, the gap in r²SCAN was typically 45 to 65% narrower than HSE06's, which may itself be too wide."], "values": {"formation_energy_eV_per_atom": -1.641, "energy_above_hull_meV_per_atom": 35, "cohesive_energy_eV_per_atom": 2.87, "band_gap_eV": 1.11, "gap_is_direct": false, "least_direct_gap_eV": 1.18, "density_g_per_cm3": 3.81, "volume_Å3_per_atom": 16.9, "magnetic_order": "none", "dimensions_of_bonding": 3, "is_polar": false, "nearest_neighbours_Å": {"Cu–F": 1.76, "Cs–F": 3.06}, "neighbours": {"Cs": "12 F (6 at 3.06 and 6 at 3.21 Å)", "Cu": "6 F at 1.76 Å [CuF₆ octahedron]", "F": "1 Cu at 1.76 Å and 2 Cs at 3.06 and 3.21 Å"}, "shortest_distances_of_other_pairs_Å": {"Cs–Cu": 3.9}, "lowest_mixture_of_other_formulas": [{"formula": "CsCuF5", "space_group": "P-1", "share_of_atoms": 0.875, "formation_energy_eV_per_atom": -1.909, "structure_is_from": "our own calculations"}, {"formula": "F2", "space_group": "C2/c", "share_of_atoms": 0.125, "formation_energy_eV_per_atom": -0.048, "structure_is_from": "the Materials Project"}], "energy_above_that_mixture_meV_per_atom": 35}, "structure": {"cell": {"a": 7.752, "c": 7.795}, "sites": [["Cs", "3a", 0, 0, 0], ["Cu", "3b", 0, 0, 0.5], ["F", "18h", 0.1066, 0.8934, 0.6314]], "relaxed_in": "r²SCAN", "before_relaxation": {"source": "a calculated one from the Alexandria database", "space_group": "R-3m", "cell": {"a": 7.834, "c": 7.919}, "sites": [["Cs", "3a", 0, 0, 0], ["Cu", "3b", 0, 0, 0.5], ["F", "18h", 0.1076, 0.8924, 0.6326]]}}, "notes_on_the_results": {"notes": ["Another structure of this formula, one from Alexandria in space group R-3m too but with its atoms arranged differently, lies 10 meV per atom below the crystal. That structure has a formation energy of −1.652 eV per atom and 17.3 Å³ per atom, and is listed with 8 atoms in its primitive cell. On its own mesh of k-points, that structure's gap is 1.2 eV in r²SCAN.", "No moments survive from a start with parallel spins.", "The band gap is indirect, from Γ to the zone-boundary point k = (0.5, 0.5, 0). The least direct gap lies at Γ. Here k is in the reciprocal axes of the conventional cell."]}, "run_times": {"relaxation_and_ground_state": ["The learned potential PET-MAD, first guess at the structure, which DFT may not use (8 atoms): 16 s on 4 vCPUs (AMD EPYC).", "r²SCAN single point, 2 runs (8 atoms): 7 s (7×7×7 k-mesh) and 11 s (80 k-points, spin-polarised) on 4 vCPUs (Intel Xeon).", "r²SCAN relaxation (8 atoms, 80 k-points, 5 steps): 15 s on 4 vCPUs (Intel Xeon).", "r²SCAN single point with band energies, 2 runs (8 atoms, 80 k-points): 9 s (bands at 8 k-points) and 12 s (bands at 61 k-points) on 4 vCPUs (Intel Xeon).", "Together these used 4.7 vCPU-minutes."]}}